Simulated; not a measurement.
{"formula": "BaPd2In5", "space_group": "Immm", "property": "orbital make-up of the electronic states", "method": {"name": "r²SCAN, with Löwdin's projections of the states", "program": "our DFT code", "known_error": "In our tests on 61 crystals, our DFT code and VASP agreed within 0.05 eV on a centre and 1 point on a share nine times in ten, but another choice of orbitals often changes a share by 10 to 60% of itself, and typically moves a centre by 0.1 eV, or by 0.3 for an early metal's d and 0.7 for a metal's p."}, "notes": ["Our DFT code projects the states on free atoms' orbitals, made orthogonal by Löwdin's method, and our own script averages over energy, so counts and shares are approximate.", "A shell's centre is the mean energy of the middle 80% of its filled states, over all its element's atoms, and its marks are the means around their 10% and 90% points. Its count includes its share of the bonds, so a formally empty shell has one too.", "Energies are from the Fermi level, and states are counted down to −12 eV, or −17 for Ba 5p, In 5s and In 5p. A shell may have gaps between its marks, so its centre is a mean and needn't be a level. Weight in a distant band can pull a mark far out, and the centre too.", "Densities of states are of both spins, and are converged to about 5%, except beside narrow peaks and in dips. Those at the Fermi level are averaged over about 0.1 eV, so beside a steep edge they take in its tail.", "The rest of the states lies in shells that aren't named, such as most elements' outer s, or in no orbital, as between the atoms. Most metals' empty p shells aren't projected on, so their neighbours' counts and shares take in part of that weight.", "The empty d shell of Ba is projected on for the shares, and not for the counts.", "The d shell of Ba is wide enough to take in part of the neighbours' states, so its weight at the Fermi level can be too high.", "These states are calculated without spin–orbit coupling, which would split Ba 5p and In 5p."], "structure": {"cell": {"a": 4.484, "b": 7.948, "c": 10.982}, "sites": [["Ba", "2a", 0, 0, 0], ["Pd", "4j", 0.5, 0, 0.2626], ["In", "2d", 0.5, 0, 0.5], ["In", "8l", 0, 0.1933, 0.3449]], "relaxed_in": "r²SCAN", "starting_structure": "a calculated one from the Alexandria database"}, "values": {"filled_shells": {"Ba 5p": {"electrons_per_atom": 6.0, "centre_eV": -13.81, "lower_mark_eV": -13.9, "upper_mark_eV": -13.5}, "Pd 4d": {"electrons_per_atom": 9.3, "centre_eV": -3.29, "lower_mark_eV": -4.5, "upper_mark_eV": -2.0}, "In 5s": {"electrons_per_atom": 1.2, "centre_eV": -5.51, "lower_mark_eV": -8.4, "upper_mark_eV": -1.6}, "In 5p": {"electrons_per_atom": 2.1, "centre_eV": -2.98, "lower_mark_eV": -7.3, "upper_mark_eV": -0.5}}, "states_at_the_fermi_level_per_eV_per_atom": 0.29, "mean_states_per_eV_per_atom_in_ranges_from_the_fermi_level": {"−1.5 to 0 eV": 0.46, "−0.3 to 0 eV": 0.37, "0 to 0.3 eV": 0.28, "0 to 1.5 eV": 0.32}, "shares_at_the_fermi_level_percent": {"In 5p": 58, "Pd 4d": 13, "Ba 5d": 13, "In 5s": 10, "the rest": 6}, "states_at_the_fermi_level_per_eV_per_atom_of_its_element": {"Ba 5d": 0.31, "Pd 4d": 0.15, "In 5s": 0.045, "In 5p": 0.27}}, "ground_state": {"method": "r²SCAN", "program": "our DFT code", "energy_above_hull_meV_per_atom": 0, "magnetic_order": "none"}, "notes_on_the_results": {"notes": ["Within 1.5 eV of the Fermi level the density of states, per eV and atom and averaged over about 0.1 eV, is highest (0.56) at −0.90 eV. Within 1.5 eV of the Fermi level it is lowest (0.28) at +0.10 eV."]}, "run_times": {"this_property": ["Our DFT code, r²SCAN single point with density of states, 2 runs (8 atoms, 9×9×9 k-mesh, 17×17×17 k-mesh for the density of states): 47 to 55 s each on 16 vCPUs (AMD EPYC).", "Of these, the runs added for the analysis of the shells (methods run: r²SCAN) used 13 vCPU-minutes.", "Of these, the runs added for the analysis of the Fermi level (methods run: r²SCAN) used 15 vCPU-minutes.", "A calculation may also rest on runs that weren't added for it."]}}